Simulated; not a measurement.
{"formula": "Y8Sn5Sb", "space_group": "I-4", "property": "magnetic ordering temperature, exchange couplings and magnons", "method": {"name": "r²SCAN linear response, with a classical Monte Carlo", "program": "The DFT code and UppASD 6.0.2"}, "notes": ["The spins are turned slightly, with all the electrons free to relax, and the energy is mapped on E = −Σ J e·e over pairs of unit vectors, so a positive J favours parallel spins.", "The Curie–Weiss temperature is much rougher than an ordering temperature, and can have the wrong sign where couplings compete.", "A coupling's neighbours are the number of such pairs that an atom of its first site has, on average.", "An element's sites are numbered as they come in the structure.", "The values leave out spin–orbit coupling."], "caution": "Some of these results are doubtful; see the notes after them.", "values": {"curie_temperature_K": 27, "mean_field_temperature_K": 30, "curie_weiss_temperature_K": 30, "model_keeps_the_order": true, "magnon_bandwidth_meV": 186, "mean_spins_with_what_they_induce_μB": {"Y1": 0.12, "Y2": 0.1}, "chief_couplings": [{"pair": "Y1–Y1", "distance_Å": 3.57, "neighbours": 1, "J_meV": 1.12}, {"pair": "Y1–Y1", "distance_Å": 4.43, "neighbours": 2, "J_meV": 0.32}, {"pair": "Y1–Y1", "distance_Å": 4.43, "neighbours": 2, "J_meV": 0.19}, {"pair": "Y1–Y1", "distance_Å": 7.92, "neighbours": 4, "J_meV": 0.19}, {"pair": "Y1–Y2", "distance_Å": 3.57, "neighbours": 1, "J_meV": 0.65}, {"pair": "Y1–Y2", "distance_Å": 3.6, "neighbours": 1, "J_meV": 0.79}, {"pair": "Y1–Y2", "distance_Å": 4.01, "neighbours": 1, "J_meV": 0.01}, {"pair": "Y1–Y2", "distance_Å": 4.03, "neighbours": 1, "J_meV": 0.01}, {"pair": "Y1–Y2", "distance_Å": 4.45, "neighbours": 1, "J_meV": 0.16}, {"pair": "Y2–Y2", "distance_Å": 3.6, "neighbours": 1, "J_meV": 0.54}]}, "structure": {"cell": {"a": 9.282, "c": 9.286}, "sites": [["Y", "8g", 0.0705, 0.1787, 0.3045], ["Y", "8g", 0.0713, 0.3197, 0.9439], ["Sn", "2a", 0, 0, 0], ["Sn", "8g", 0.1256, 0.2501, 0.6241], ["Sb", "2c", 0, 0.5, 0.25]], "relaxed_in": "r²SCAN", "starting_structure": "a calculated one from the Alexandria database"}, "ground_state": {"method": "r²SCAN", "program": "dft", "energy_above_hull_meV_per_atom": 21, "magnetic_order": "ferromagnetic", "kind_of_order_is_decided_in_this_method": false}, "notes_on_the_results": {"notes": ["No d or f shell in it has a moment of over 0.25 μB, so the model takes the atoms with the largest moments for its spins. Such moments needn't act as rigid spins, so its temperatures may be far off.", "In this calculation it is a metal.", "All of one atom's couplings add up to: Y1 +8.91, Y2 +6.02 meV. The model fades them out between 12 and 24 Å, and each sum is of the faded ones, though the chief couplings are given whole. Couplings that aren't listed change these sums markedly.", "In the model this order is stable against every small turn, so no spiral, canting or other order lies lower.", "Moments this small change their size as they turn, which the model leaves out, so the temperatures may be wrong by a factor of two or more.", "The magnons are from linear spin-wave theory without anisotropy, and the stiffness D of ħω = Dq² is 1360 meV Å². That is an exchange stiffness A of 1.2 pJ/m. But the long waves depend too much on distant couplings for that to be given as a value. The higher magnons would be broadened by the electrons' spin flips. The model holds these small moments at a fixed size, so its magnons may be far off.", "The response is on a k-mesh of 216 points, with a smearing of 0.1 eV.", "A metal's distant couplings converge slowly. In our test on 142 metals of up to 16 atoms, by the force theorem, a k-mesh 1.5 times as fine, with the couplings faded out by 36 Å, changed the mean-field temperature by a median 1%. It changed those stiffnesses and magnon speeds that we would give as values by a median 3%, and one in ten by over 14%, and it reversed the order's stability against small turns in 9 of the metals.", "The remaining notes are on the crystal's structure and ground state.", "The magnetic order is undecided, since no order with opposed spins was tried. DFT often gives a metal weak moments that the real one lacks, so this one's may not be real."]}, "run_times": {"this_property": ["r²SCAN single point (14 atoms, 32 k-points, spin-polarised, light settings): 18 s on 4 vCPUs (AMD EPYC).", "r²SCAN single point with exchange couplings (14 atoms, 6×6×6 k-mesh, spin-polarised): 6.2 min on 60 vCPUs (Intel Xeon).", "UppASD, classical Heisenberg Monte Carlo temperature scan with the model's ground state and spin waves (8 spins and 4,600 couplings per cell, supercells of some thousands of spins): 5.3 min on 2 vCPUs (AMD EPYC).", "Together these used 6.4 vCPU-hours."]}}